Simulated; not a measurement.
{"formula": "Sc2ZrPtO", "space_group": "P4/mmm", "property": "Bader charges", "method": {"name": "r²SCAN, with Bader's analysis of the density", "program": "our DFT code", "known_error": "In our tests on over 100 crystals, our DFT code's and VASP's mean charges of an element differed by 0.01 e in the median, and by about 0.3 e at most, in perchlorates, where our DFT code's match a calculation with all the electrons."}, "notes": ["A Bader charge is not an oxidation state: in a salt it's usually smaller, and in an alloy it also counts how the atoms share the space.", "Our own script averages the atoms' charges, and gives any maximum of the density on a bond between two like atoms of a non-metal or metalloid to those atoms.", "Electrons between the atoms, as in an electride, count as an atom's unless the density has a maximum there.", "The values leave out spin–orbit coupling."], "structure": {"cell": {"a": 4.29, "c": 4.428}, "sites": [["Sc", "2e", 0, 0.5, 0.5], ["Zr", "1a", 0, 0, 0], ["Pt", "1c", 0.5, 0.5, 0], ["O", "1b", 0, 0, 0.5]], "relaxed_in": "r²SCAN", "starting_structure": "a calculated one from the Alexandria database"}, "values": {"mean_charges_e": {"Sc": 1.52, "Zr": 1.49, "Pt": -2.97, "O": -1.57}, "mean_basin_volumes_Å3": {"Sc": 10.8, "Zr": 14.8, "Pt": 34.4, "O": 10.6}}, "ground_state": {"method": "r²SCAN", "program": "our DFT code", "energy_above_hull_meV_per_atom": 118, "magnetic_order": "none"}, "run_times": {"this_property": ["Our DFT code, r²SCAN single point with Bader charges (5 atoms, 1,024 k-points): 18 s on 4 vCPUs (Intel Xeon)."]}}